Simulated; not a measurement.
{"formula": "LaMgAuSn", "space_group": "F-43m", "property": "Mössbauer parameters", "of": {"nucleus": "197Au"}, "method": {"name": "r²SCAN", "program": "dft", "known_error": "In our tests on ten salts, and no alloy, its splittings missed the measured ones by 0.4 mm/s on average, and by as much where they were small."}, "notes": ["The parameters are for atoms at rest. They are calculated with harder PAW data than usual. Velocities are for the γ ray of 77.3 keV.", "The line was fitted to shifts from −1.47 to +2.45 mm/s, so one outside that range may be further off.", "The values leave out spin–orbit coupling."], "values": {"sites": {"Au": {"isomer_shift_mm_per_s": null, "quadrupole_splitting_mm_per_s": 0}}}, "structure": {"cell": {"a": 7.372}, "sites": [["La", "4a", 0, 0, 0], ["Mg", "4b", 0.5, 0.5, 0.5], ["Au", "4c", 0.25, 0.25, 0.25], ["Sn", "4d", 0.75, 0.75, 0.75]], "relaxed_in": "r²SCAN", "starting_structure": "a calculated one from the Alexandria database"}, "ground_state": {"method": "r²SCAN", "program": "dft", "energy_above_hull_meV_per_atom": 140, "magnetic_order": "none"}, "notes_on_the_results": {"notes": ["At Au the isomer shift comes out as +5.95 mm/s.", "By Löwdin's projections, Au's d orbitals hold 9.71 electrons. These counts move charge from anions to cations, so they compare only between sites with like neighbours, and to about 0.03 electron.", "The isomer shift is against a source in Pt, from the density at the nucleus by a straight line that is fitted to the measured shifts of 12 sites. It misses those by nearly a fifth of their range, so the shift isn't given as a value."]}, "run_times": {"this_property": ["r²SCAN single point with electric field gradients, 2 runs (4 atoms, 800 eV cutoff): 44 s (16×16×16 k-mesh) and 86 s (22×22×22 k-mesh) on 4 vCPUs (AMD EPYC).", "r²SCAN single point (4 atoms, 13×13×13 k-mesh): 13 s on 4 vCPUs (AMD EPYC).", "Together these used 9.5 vCPU-minutes."]}}